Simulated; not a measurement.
{"formula": "CaAuZn", "space_group": "Imm2", "property": "Bader charges", "method": {"name": "r²SCAN, with Bader's analysis of the density", "program": "our DFT code", "known_error": "In our tests on over 100 crystals, our DFT code's and VASP's mean charges of an element differed by 0.01 e in the median, and by about 0.3 e at most, in perchlorates, where our DFT code's match a calculation with all the electrons."}, "notes": ["A Bader charge is not an oxidation state: in a salt it's usually smaller, and in an alloy it also counts how the atoms share the space.", "Our own script averages the atoms' charges, and gives any maximum of the density on a bond between two like atoms of a non-metal or metalloid to those atoms.", "Electrons between the atoms, as in an electride, count as an atom's unless the density has a maximum there.", "The values leave out spin–orbit coupling."], "caution": "The crystal's structure or ground state is in some doubt; see the notes after the results.", "structure": {"cell": {"a": 4.447, "b": 7.481, "c": 7.732}, "sites": [["Ca", "2a", 0, 0, 0], ["Ca", "2b", 0, 0.5, 0.0868], ["Au", "4d", 0, 0.2169, 0.3848], ["Zn", "4d", 0, 0.3131, 0.7123]], "relaxed_in": "r²SCAN", "starting_structure": "a calculated one from the Open Quantum Materials Database"}, "values": {"mean_charges_e": {"Ca": 1.42, "Au": -1.3, "Zn": -0.12}, "mean_basin_volumes_Å3": {"Ca": 14.1, "Au": 30.8, "Zn": 19.4}}, "ground_state": {"method": "r²SCAN", "program": "our DFT code", "energy_above_hull_meV_per_atom": 21, "magnetic_order": "none"}, "notes_on_the_results": {"notes": ["The remaining notes are on the crystal's structure and ground state.", "The crystal lies 21 meV per atom above another structure of this formula, one built by analogy with a form of CaAuCd, in space group Pnma."]}, "run_times": {"this_property": ["Our DFT code, r²SCAN single point with Bader charges (6 atoms, 768 k-points): 25 s on 4 vCPUs (AMD EPYC)."]}}